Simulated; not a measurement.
{"formula": "LaSiO3F", "space_group": "P-62c", "property": "spin–orbit splittings at the band edges", "method": {"name": "r²SCAN with spin–orbit coupling", "program": "dft", "known_error": "In our tests on 11 semiconductors with no atom heavier than tellurium, r²SCAN's split-off energies were typically 5% under the measured ones (in Carrier and Wei, arXiv:cond-mat/0403409), while its gaps are usually too narrow, and its spin splittings have had only one test against measurement (Sakano et al., arXiv:1205.3005)."}, "notes": ["The bands, and so the gap, were made self-consistent with spin–orbit coupling, with no atom moved.", "The remaining notes are on the crystal's structure and ground state.", "The gap in r²SCAN is typically 20 to 30% too narrow, by our tests."], "structure": {"cell": {"a": 7.082, "c": 10.892}, "sites": [["La", "6g", 0.3558, 0, 0], ["Si", "6h", 0.0468, 0.7751, 0.25], ["O", "6h", 0.2351, 0.0414, 0.25], ["O", "12i", 0.0772, 0.6815, 0.1232], ["F", "2a", 0, 0, 0], ["F", "4f", "1/3", "2/3", 0.5749]], "relaxed_in": "r²SCAN", "starting_structure": "a measured one from the Crystallography Open Database"}, "values": {"r²SCAN_gap_without_the_coupling_eV": 5.5, "r²SCAN_gap_with_the_coupling_eV": 5.42, "valence_top_at": "K", "conduction_bottom_at": "Γ", "valence_spin_splitting_meV": 0, "conduction_spin_splitting_meV": 0, "conduction_spin_splitting_coefficient_α_eV_Å": "under 0.05"}, "ground_state": {"method": "r²SCAN", "program": "dft", "energy_above_hull_meV_per_atom": 0, "magnetic_order": "none"}, "notes_on_the_results": {"notes": ["Without the coupling, the valence edge at K has three levels within 218 meV. With it, the second pair of levels there lies 214 meV lower than the first, and the third 223 meV lower. The closest fit to one threefold level has a split-off energy of 13 meV. That doesn't count as a value, since unrelated levels can fit so small an energy by chance.", "Without the coupling, the conduction edge isn't a threefold level that lies clear of the other bands, so it gets no split-off energy.", "Spins at the valence edge: the band's two branches lie within 1 meV of each other. The edge is a valley away from the k-points at which time reversal makes them meet, so it has no linear coefficient.", "Spins at the conduction edge: the band's two branches lie within 1 meV of each other. Near Γ they have no splitting that is linear in k, or one with a coefficient under 0.05 eV Å."]}, "run_times": {"this_property": ["r²SCAN+SOC single point with band energies (36 atoms, 48 k-points, with a search for the band edges over many further k-points): 99 s on 16 vCPUs (AMD EPYC)."]}}